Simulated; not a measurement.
{"formula": "Y2HfRh5B2", "space_group": "P4/mbm", "property": "Bader charges", "method": {"name": "r²SCAN, with Bader's analysis of the density", "program": "our DFT code", "known_error": "In our tests on over 100 crystals, our DFT code's and VASP's mean charges of an element differed by 0.01 e in the median, and by about 0.3 e at most, in perchlorates, where our DFT code's match a calculation with all the electrons."}, "notes": ["Sites are numbered by element in the order of the structure's list, and are given only where an element's atoms differ by 0.05 e or more.", "A Bader charge is not an oxidation state: in a salt it's usually smaller, and in an alloy it also counts how the atoms share the space.", "Our own script averages the atoms' charges, and gives any maximum of the density on a bond between two like atoms of a non-metal or metalloid to those atoms.", "Electrons between the atoms, as in an electride, count as an atom's unless the density has a maximum there.", "The values leave out spin–orbit coupling."], "values": {"mean_charges_e": {"Y": 1.71, "Hf": 1.61, "Rh": -0.92, "B": -0.21}, "charges_of_unlike_sites_e": {"Rh1": -0.56, "Rh2": -1.02}, "mean_basin_volumes_Å3": {"Y": 13.2, "Hf": 13.5, "Rh": 18.5, "B": 8.4}}, "structure": {"cell": {"a": 9.625, "c": 3.224}, "sites": [["Y", "4g", 0.175, 0.675, 0], ["Hf", "2a", 0, 0, 0], ["Rh", "2c", 0, 0.5, 0.5], ["Rh", "8j", 0.0706, 0.2248, 0.5], ["B", "4g", 0.3805, 0.8805, 0]], "relaxed_in": "r²SCAN", "starting_structure": "a calculated one from the Alexandria database"}, "ground_state": {"method": "r²SCAN", "program": "our DFT code", "energy_above_hull_meV_per_atom": 6, "magnetic_order": "none"}, "run_times": {"this_property": ["Our DFT code, r²SCAN single point with Bader charges (20 atoms, 288 k-points): 27 s on 16 vCPUs (Intel Xeon)."]}}